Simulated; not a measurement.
{"material": "amorphous SiO₂/largely crystalline HfO₂ with an oxide layer of 50% Al and 50% Ca, at 3.6×10¹⁴ cations/cm²", "family": "thinner and thicker dipole layers between amorphous silica and largely crystalline hafnia", "design": {"dopant": "Al", "codopant": "Ca", "share": 50, "cations": 4}, "added_cations_1e14_per_cm2": {"Al": 1.81, "Ca": 1.81}, "method": "Learned potentials made this structure. NEP89 quenched the two films, and PET-MAD relaxed them, and then, with every mass set to 25 u, melted the middle of the stack at 5000 K, held it at 3200 K for 4.5 ps, cooled it to 1400 K in 9 ps and then to 100 K, and relaxed it. r²SCAN at 500 eV (PAW, Γ point, dipole correction) then relaxed it for up to 12 steps, towards 0.12 eV/Å. Atoms tagged 0 stayed where the potentials put them, and those tagged 2 moved as one body. The undoped stacks' and crystalline oxides' values were calculated beforehand in the DFT code, with the same PAW files. A threshold shift is the vacuum step of a blank, which is the same stack with a layer of HfO₂, less this stack's. The blank's layer has as many cations as this one. What HSE06 adds to the blank is taken from a blank with eight. No cell was tested for whether bonds still join the silica to the hafnia.", "check_against_measurements": "At this dose the method failed its check. With La, Al and Y, mean shifts from the blank were 0.165 V off, where predicting no shift gives 0.166, though the three came out in the measured order. From the stack with no layer, which wasn't the check's zero, they were 0.05 V off. The measured values were interpolated or scaled from other doses, and the other elements and quantities are unchecked at this one. Measured with Al alone, in other stacks: +40 mV for each 10¹⁴/cm² (Suarez-Segovia et al., IEEE Electron Device Letters), and +0.12 V for 0.56 nm of its oxide (Zheng et al., IEEE Transactions on Electron Devices, 2022). No measured shift was compared for Ca.", "limits": "There is no silicon channel, gate metal or fixed charge, and the layer was put at the interface by hand. The potentials have no explicit long-range electrostatics. PET-MAD's energies favour large dipoles more than r²SCAN's do, so it probably exaggerates differences between layers. The slab's free faces can set its gap. The melt's height is fixed by an assumed volume for each oxide, which the added thickness mostly repeats.", "note": "This is one small glass. Its step scatters from glass to glass by 0.6 to 1.2 V, depending on the layer, so only the mean of many is a prediction. A state's shares are as the DFT code divides it among the atoms, and another division would give other shares.", "zero_of_the_shifts": "The blank only adds HfO₂ to HfO₂, which should shift nothing, yet its vacuum step lies 0.21 ± 0.05 V from that of the stack with no layer, for an unknown cause. So the zero of these shifts is unsure by about that much, and those from the blank were mostly more negative than the measured ones.", "threshold_shift_of_all_cells_V": {"mean": -0.305, "standard_error": 0.076, "cells": 128, "mean_from_the_stack_with_no_layer": -0.091}, "r2SCAN": {"vacuum_step_hafnia_less_silica_eV": -1.581, "slab_gap_eV": 4.204, "highest_filled_state_shares": {"Si": 0.0, "O": 0.94, "Hf": 0.05, "Ca": 0.0, "Al": 0.0}, "lowest_empty_state_shares": {"Si": 0.0, "O": 0.4, "Hf": 0.6, "Ca": 0.0, "Al": 0.0}, "threshold_shift_V": 0.05, "largest_force_left_eV_per_angstrom": 0.063, "dopants": {"Al": {"effective_coordination_number": 4.77, "oxygen_bond_angstrom": 1.846, "share_of_its_oxygens_on_Si": 0.3, "share_of_its_oxygens_on_Hf": 0.7}, "Ca": {"effective_coordination_number": 5.18, "oxygen_bond_angstrom": 2.441, "share_of_its_oxygens_on_Si": 0.42, "share_of_its_oxygens_on_Hf": 0.75}}, "Si_O_Si_bridges": 45, "oxygens_on_one_Si": 6, "O_O_bonds": 0}, "structure_from_the_learned_potentials": {"cell_angstrom": [10.5, 10.5, 27.0], "elements": "Si O O Si O O O O O O O O O O Si O O O O Si O Si O Si O O O Si O O Si O Si Si O O O O O Si O O Si Si Si Si Si O O O O O O Si Si O O O Si Si Si Si O O O O O O Si Si O O O O Hf O O Hf Hf O O Hf O O O O O Hf Hf O O Hf Hf O O Hf O O O O O Hf O O O Hf Hf Hf O O Hf O O O Hf O O O O O O O O Hf O Hf Hf Hf Hf O O O O O O O O Hf Hf Hf Hf O O O Ca Al O O O O O Al Ca", "tags": "100111110011010010000000101011011001100100010100000110010011110011111001221221222221111112221121211121212221121212221122112211212111221212221111111111111", "positions_angstrom": [[5.353, 4.964, 9.582], [6.033, 1.217, 6.044], [3.886, 8.082, 8.36], [3.721, 2.729, 10.796], [1.372, 0.648, 12.004], [0.546, 7.582, 11.942], [10.318, 0.454, 9.526], [6.647, 4.092, 9.874], [4.447, 2.524, 7.771], [1.002, 2.716, 5.008], [5.002, 1.708, 10.95], [0.237, 2.607, 10.872], [8.086, 0.843, 7.73], [1.262, 7.762, 9.337], [3.244, 1.565, 8.3], [6.092, 9.52, 7.576], [3.052, 3.093, 12.163], [9.304, 9.105, 7.779], [6.905, 5.936, 5.773], [1.547, 9.244, 5.611], [5.449, 5.414, 8.023], [9.769, 4.477, 8.24], [0.288, 3.91, 7.14], [2.596, 6.413, 5.734], [6.621, 10.351, 12.073], [10.462, 9.365, 5.332], [8.036, 9.893, 9.957], [6.982, 0.121, 6.746], [4.934, 7.8, 12.621], [4.075, 4.06, 9.941], [2.14, 1.703, 5.622], [8.837, 4.188, 11.367], [4.262, 6.518, 11.871], [4.805, 9.402, 8.547], [7.857, 9.764, 5.678], [8.858, 3.284, 8.864], [2.906, 6.628, 10.975], [8.753, 5.523, 7.55], [1.642, 5.239, 5.136], [5.108, 0.157, 11.406], [5.622, 3.816, 5.872], [9.032, 7.354, 5.715], [8.516, 5.862, 5.986], [0.132, 1.024, 11.054], [4.952, 2.414, 6.22], [2.437, 10.01, 12.417], [9.152, 8.893, 6.144], [4.192, 6.049, 5.715], [2.104, 0.169, 5.07], [2.278, 7.878, 5.029], [9.487, 4.816, 5.125], [2.739, 1.899, 9.778], [2.49, 9.118, 11.081], [5.515, 5.344, 6.387], [2.284, 7.912, 8.111], [5.132, 9.651, 10.127], [2.138, 6.531, 7.289], [2.01, 1.713, 7.258], [9.001, 10.37, 8.729], [1.718, 7.712, 10.877], [10.458, 4.196, 11.001], [7.982, 3.353, 10.224], [3.814, 0.082, 8.138], [1.738, 9.137, 7.215], [0.118, 4.97, 9.57], [8.784, 7.829, 13.449], [5.385, 6.102, 10.749], [3.985, 10.497, 12.567], [7.923, 0.384, 11.232], [0.465, 4.179, 5.55], [3.65, 2.209, 5.273], [7.651, 1.876, 10.724], [7.31, 10.089, 21.926], [2.062, 3.078, 21.944], [9.562, 8.517, 17.744], [2.063, 10.082, 21.931], [4.506, 6.575, 21.993], [6.3, 6.605, 16.625], [5.935, 3.078, 20.452], [9.75, 3.082, 21.99], [7.31, 3.085, 21.92], [0.69, 10.083, 20.46], [9.752, 6.585, 21.983], [2.454, 7.676, 16.874], [1.297, 6.507, 14.643], [0.254, 10.051, 18.389], [0.313, 1.748, 16.188], [6.837, 3.297, 16.478], [9.403, 4.69, 18.032], [2.062, 6.585, 21.942], [4.506, 3.072, 21.988], [0.692, 3.084, 20.469], [4.058, 4.665, 17.98], [0.39, 3.176, 18.379], [10.075, 4.832, 20.174], [6.679, 9.884, 16.604], [2.099, 8.33, 19.98], [6.364, 6.753, 14.681], [7.701, 5.234, 17.141], [3.213, 2.78, 17.337], [7.347, 8.332, 19.975], [3.758, 8.535, 18.0], [10.073, 8.334, 20.168], [5.497, 3.147, 18.425], [2.102, 4.835, 19.987], [8.605, 8.333, 21.557], [3.354, 1.325, 21.565], [9.856, 1.33, 17.793], [5.239, 4.753, 16.372], [7.348, 4.84, 19.971], [4.45, 1.302, 17.978], [4.505, 10.075, 21.99], [2.329, 5.18, 17.088], [9.752, 10.083, 21.983], [8.602, 1.333, 21.554], [7.345, 1.333, 19.968], [7.647, 8.03, 17.179], [10.48, 6.6, 18.255], [10.074, 1.336, 20.17], [4.819, 1.326, 20.168], [6.784, 9.647, 14.677], [8.546, 10.391, 17.171], [4.824, 4.829, 20.177], [3.354, 8.325, 21.566], [8.426, 2.844, 17.716], [6.854, 8.183, 13.467], [8.602, 4.832, 21.557], [0.236, 7.976, 13.894], [5.936, 10.078, 20.458], [5.613, 10.037, 18.4], [10.373, 8.033, 16.049], [4.998, 6.542, 18.324], [2.098, 1.337, 19.98], [4.822, 8.326, 20.175], [10.411, 4.852, 16.313], [7.312, 6.584, 21.936], [9.36, 0.466, 11.977], [0.693, 6.583, 20.465], [5.941, 6.579, 20.462], [3.357, 4.826, 21.57], [1.502, 3.354, 16.406], [7.806, 3.365, 14.881], [5.875, 1.353, 16.504], [5.054, 8.388, 16.422], [9.718, 4.179, 14.158], [2.345, 4.395, 13.062], [1.95, 9.192, 13.734], [1.693, 3.677, 14.512], [3.676, 5.612, 13.117], [0.752, 4.762, 12.263], [3.15, 10.362, 17.699], [1.1, 6.498, 16.514], [3.519, 7.489, 14.693]]}, "structure_after_r2SCAN": {"cell_angstrom": [10.5, 10.5, 27.0], "elements": "Si O O Si O O O O O O O O O O Si O O O O Si O Si O Si O O O Si O O Si O Si Si O O O O O Si O O Si Si Si Si Si O O O O O O Si Si O O O Si Si Si Si O O O O O O Si Si O O O O Hf O O Hf Hf O O Hf O O O O O Hf Hf O O Hf Hf O O Hf O O O O O Hf O O O Hf Hf Hf O O Hf O O O Hf O O O O O O O O Hf O Hf Hf Hf Hf O O O O O O O O Hf Hf Hf Hf O O O Ca Al O O O O O Al Ca", "tags": "100111110011010010000000101011011001100100010100000110010011110011111001221221222221111112221121211121212221121212221122112211212111221212221111111111111", "positions_angstrom": [[5.345, 5.008, 9.591], [6.033, 1.217, 6.044], [3.886, 8.082, 8.36], [3.731, 2.749, 10.783], [1.388, 0.7, 11.962], [0.49, 7.707, 11.933], [10.329, 0.479, 9.502], [6.656, 4.19, 9.963], [4.447, 2.524, 7.771], [1.002, 2.716, 5.008], [5.019, 1.736, 10.908], [0.253, 2.646, 10.838], [8.086, 0.843, 7.73], [1.252, 7.788, 9.331], [3.244, 1.565, 8.3], [6.092, 9.52, 7.576], [3.08, 3.113, 12.162], [9.304, 9.105, 7.779], [6.905, 5.936, 5.773], [1.547, 9.244, 5.611], [5.449, 5.414, 8.023], [9.769, 4.477, 8.24], [0.288, 3.91, 7.14], [2.596, 6.413, 5.734], [6.628, 10.392, 12.05], [10.462, 9.365, 5.332], [8.047, 9.932, 9.957], [6.982, 0.121, 6.746], [4.871, 7.881, 12.595], [4.077, 4.085, 9.936], [2.14, 1.703, 5.622], [8.869, 4.227, 11.387], [4.219, 6.581, 11.864], [4.805, 9.402, 8.547], [7.857, 9.764, 5.678], [8.834, 3.311, 8.88], [2.835, 6.658, 11.012], [8.753, 5.523, 7.55], [1.642, 5.239, 5.136], [5.119, 0.191, 11.376], [5.622, 3.816, 5.872], [9.032, 7.354, 5.715], [8.516, 5.862, 5.986], [0.143, 1.065, 11.021], [4.952, 2.414, 6.22], [2.449, 10.066, 12.388], [9.152, 8.893, 6.144], [4.192, 6.049, 5.715], [2.104, 0.169, 5.07], [2.278, 7.878, 5.029], [9.487, 4.816, 5.125], [2.744, 1.912, 9.777], [2.496, 9.153, 11.067], [5.515, 5.344, 6.387], [2.284, 7.912, 8.111], [5.147, 9.662, 10.121], [2.138, 6.531, 7.289], [2.01, 1.713, 7.258], [9.01, 10.379, 8.72], [1.677, 7.768, 10.878], [10.482, 4.23, 10.981], [7.98, 3.409, 10.253], [3.814, 0.082, 8.138], [1.738, 9.137, 7.215], [0.117, 4.997, 9.549], [8.712, 7.936, 13.431], [5.316, 6.187, 10.712], [3.996, 10.551, 12.536], [7.936, 0.433, 11.221], [0.465, 4.179, 5.55], [3.65, 2.209, 5.273], [7.644, 1.929, 10.743], [7.166, 10.306, 21.882], [1.918, 3.295, 21.899], [9.454, 8.736, 17.688], [1.918, 10.3, 21.887], [4.362, 6.792, 21.948], [6.205, 6.823, 16.608], [5.791, 3.296, 20.408], [9.606, 3.299, 21.945], [7.166, 3.303, 21.875], [0.546, 10.301, 20.416], [9.607, 6.802, 21.939], [2.348, 7.87, 16.845], [1.18, 6.674, 14.626], [0.126, 10.269, 18.349], [0.195, 1.94, 16.154], [6.742, 3.524, 16.4], [9.29, 4.891, 17.98], [1.918, 6.802, 21.898], [4.362, 3.29, 21.943], [0.548, 3.302, 20.424], [3.95, 4.874, 17.933], [0.265, 3.383, 18.34], [9.931, 5.05, 20.13], [6.574, 10.095, 16.546], [1.954, 8.548, 19.936], [6.273, 6.926, 14.671], [7.596, 5.442, 17.096], [3.098, 2.99, 17.318], [7.202, 8.55, 19.931], [3.649, 8.749, 17.952], [9.929, 8.552, 20.124], [5.386, 3.361, 18.378], [1.957, 5.053, 19.943], [8.46, 8.551, 21.513], [3.21, 1.543, 21.521], [9.726, 1.539, 17.748], [5.128, 4.975, 16.331], [7.204, 5.058, 19.926], [4.364, 1.517, 17.916], [4.361, 10.293, 21.946], [2.226, 5.382, 17.037], [9.607, 10.301, 21.938], [8.457, 1.55, 21.51], [7.201, 1.551, 19.924], [7.54, 8.25, 17.159], [10.378, 6.809, 18.205], [9.93, 1.554, 20.126], [4.674, 1.544, 20.124], [6.712, 9.794, 14.634], [8.44, 10.602, 17.096], [4.68, 5.047, 20.133], [3.21, 8.542, 21.521], [8.303, 3.056, 17.665], [6.79, 8.32, 13.434], [8.458, 5.05, 21.513], [0.165, 8.153, 13.871], [5.792, 10.296, 20.413], [5.51, 10.256, 18.351], [10.27, 8.244, 16.007], [4.89, 6.755, 18.294], [1.954, 1.555, 19.936], [4.678, 8.544, 20.13], [10.305, 5.043, 16.27], [7.168, 6.802, 21.892], [9.376, 0.514, 11.958], [0.548, 6.801, 20.421], [5.797, 6.797, 20.418], [3.213, 5.044, 21.526], [1.389, 3.542, 16.379], [7.752, 3.582, 14.837], [5.784, 1.568, 16.445], [4.944, 8.59, 16.38], [9.65, 4.425, 14.082], [2.357, 4.428, 13.025], [1.945, 9.284, 13.717], [1.657, 3.814, 14.494], [3.671, 5.656, 13.113], [0.79, 4.824, 12.214], [3.054, 10.576, 17.67], [0.986, 6.695, 16.495], [3.439, 7.574, 14.675]]}, "run_times": ["melt and quench of 2 cells with the learned potential PET-MAD, 64 runs (153 atoms): 3,004 to 7,152 s each on 4 vCPUs (AMD EPYC).", "r²SCAN relaxation, 128 runs (153 atoms): 80 to 699 s each on 16 vCPUs (AMD EPYC, Intel Xeon).", "HSE06 single point, 4 runs (153 atoms): 375 to 753 s each on 16 vCPUs (AMD EPYC, Intel Xeon)."]}